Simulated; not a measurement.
{"formula": "K6I5Br", "space_group": "C2/m", "property": "effective masses", "method": {"name": "r²SCAN+rVV10 without spin–orbit coupling or phonons, as the bare bands' conductivity masses, averaged over each edge's carriers at 300 K", "program": "The DFT code and BoltzTraP2 26.3.1", "known_error": "In our tests against HSE06 with spin–orbit coupling, r²SCAN's mean masses were 8% off for the electrons of 12 semiconductors and 13% off for the holes of nine, which were mostly too light."}, "notes": ["A carrier's mass is the harmonic mean over directions.", "The distance to the next band is the least at one k-point, among the states within 0.1 eV of the edge.", "Spin–orbit coupling on its heavy atoms can change the masses markedly.", "The remaining notes are on the crystal's structure and ground state.", "The gap of a halide in r²SCAN+rVV10 is typically 25 to 35% too narrow, by our tests.", "With spin–orbit coupling a gap in r²SCAN+rVV10 is usually too narrow, so it needn't be nearer the real one than the gap without."], "structure": {"cell": {"a": 8.491, "b": 14.701, "c": 8.487, "beta": 109.5}, "sites": [["K", "4i", 0.2604, 0, 0.7451], ["K", "8j", 0.2417, 0.3392, 0.7429], ["I", "2a", 0, 0, 0], ["I", "4g", 0, 0.3299, 0], ["I", "4h", 0, 0.1661, 0.5], ["Br", "2d", 0, 0.5, 0.5]], "relaxed_in": "r²SCAN+rVV10", "starting_structure": "a calculated one from the Alexandria database"}, "values": {"electron_mass_mₑ": 0.35, "electron_density_of_states_mass_mₑ": 0.34, "effective_density_of_conduction_states_at_300_K_per_cm3": 5.1e+18, "conduction_bottom_at": "Γ", "distance_to_the_next_conduction_band_eV": 1.32, "hole_mass_mₑ": 2.7, "hole_masses_by_direction_mₑ": {"at 3° from a": 2.5, "along b": 2.6, "at 3° from the normal to the ab plane": 3.1}, "hole_density_of_states_mass_mₑ": 4.3, "effective_density_of_valence_states_at_300_K_per_cm3": 2.2e+20, "valence_top_at": "Γ", "distance_to_the_next_valence_band_eV": 0.0}, "ground_state": {"method": "r²SCAN+rVV10", "program": "dft", "energy_above_hull_meV_per_atom": 4, "magnetic_order": "none"}, "run_times": {"this_property": ["r²SCAN+rVV10 single point with band energies, 5 runs (12 atoms, 3×3×3 k-mesh): from 7 s (bands at 39 k-points) to 20 s (bands at 320 k-points) on 16 vCPUs, summing to 76 s.", "r²SCAN+rVV10 single point with band energies (12 atoms, 3×3×3 k-mesh, bands at 5 k-points): 13 s on 4 vCPUs (Intel Xeon).", "BoltzTraP2, band interpolation and Boltzmann transport (12 atoms, 10 bands, 412 irreducible k-points): 19 s on 4 vCPUs (AMD EPYC).", "Together these used 22 vCPU-minutes."]}}